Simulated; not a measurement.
{"formula": "Ce2NbWN6", "space_group": "P2_1/c", "property": "Bader charges", "method": {"name": "r²SCAN, with Bader's analysis of the density", "program": "our DFT code", "known_error": "In our tests on over 100 crystals, our DFT code's and VASP's mean charges of an element differed by 0.01 e in the median, and by about 0.3 e at most, in perchlorates, where our DFT code's match a calculation with all the electrons."}, "notes": ["A Bader charge is not an oxidation state: in a salt it's usually smaller, and in an alloy it also counts how the atoms share the space.", "Our own script averages the atoms' charges, and gives any maximum of the density on a bond between two like atoms of a non-metal or metalloid to those atoms.", "Electrons between the atoms, as in an electride, count as an atom's unless the density has a maximum there.", "The values leave out spin–orbit coupling.", "The remaining notes are on the crystal's structure and ground state.", "r²SCAN leaves the 4f electron of trivalent Ce at the Fermi level, which can make an insulator a metal. A partly filled 4f shell has several states in r²SCAN, and a calculation can end in one that is up to 0.1 eV per atom above the lowest."], "values": {"mean_charges_e": {"Ce": 2.09, "Nb": 2.42, "W": 2.56, "N": -1.53}, "mean_basin_volumes_Å3": {"Ce": 16.0, "Nb": 9.6, "W": 9.6, "N": 12.2}}, "structure": {"cell": {"a": 5.552, "b": 5.66, "c": 9.655, "beta": 125.05}, "sites": [["Ce", "4e", 0.2555, 0.0499, 0.7497], ["Nb", "2a", 0, 0, 0], ["W", "2d", 0.5, 0, 0.5], ["N", "4e", 0.1648, 0.0239, 0.2537], ["N", "4e", 0.2486, 0.6949, 0.046], ["N", "4e", 0.3526, 0.2027, 0.0468]], "relaxed_in": "r²SCAN", "starting_structure": "a calculated one from the Alexandria database"}, "ground_state": {"method": "r²SCAN", "program": "our DFT code", "energy_above_hull_meV_per_atom": 26, "magnetic_order": "none"}, "run_times": {"this_property": ["Our DFT code, r²SCAN single point with Bader charges (20 atoms, 350 k-points): 56 s on 16 vCPUs (Intel Xeon)."]}}